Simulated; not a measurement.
{"formula": "Sr2Pt2Zn15", "space_group": "R-3m", "property": "optical response and colour of a metal", "method": {"name": "r²SCAN", "program": "dft", "known_error": "In our tests on 21 metals, its reflectance near 633 nm missed the measured one by 4 percentage points in the median, but by 19 to 28 in copper, TiN and AuAl₂, and in an earlier test by 38 in VN."}, "notes": ["The spectrum is that of independent particles, without local fields or spin–orbit coupling. The free electrons' damping isn't calculated, but taken as 0.1 eV. The transitions between bands are smeared by 0.1 eV, and their lifetimes, which would smooth peaks and dips, are left out.", "A reflectance is a flat surface's at normal incidence, and the colour is that of its mirror reflection in daylight. They and ε are means over polarisations. The film is free-standing and has that mean ε, and the sunlight is AM1.5G. The sphere is far smaller than the wavelength, and a value for a range is a mean over photon energy.", "The lowest plasmon is taken as the first energy at which ε₁ rises through zero with an ε₂ under 2, or under 5 if that zero is sharp. The strongest peak of energy loss can lie far higher. Over 8 eV ε₁ often grazes zero, so the plasmon can be many eV wide, and another zero could have counted. Its energy hasn't been tested against measurement."], "values": {"unscreened_plasma_energy_of_free_electrons_eV": 3.99, "least_unscreened_plasma_energy_over_polarisations_eV": 3.56, "polarisation_of_plasmon_and_onset": "along c", "lowest_plasmon_eV": 12.25, "interband_onset_eV": null, "reflectance_percent": {"450 nm": 62, "550 nm": 67, "633 nm": 70, "650 nm": 72}, "permittivity_at_633_nm": {"ε1": -13, "ε2": 17}, "interband_ε2": {"0.5 eV": 155, "0.75 eV": 95, "1 eV": 63, "1.25 eV": 39, "1.5 eV": 26, "2 eV": 17, "3 eV": 11, "5 eV": 5.0}, "plasmonic_quality_−ε1/ε2_at_633_nm": 0.79, "colour_CIELAB": {"L*": 86, "a*": 0, "b*": 4, "C*": 4}, "sunlight_absorbed_by_an_opaque_piece_percent": 26, "daylight_through_a_10_nm_film_percent": 24, "width_of_hyperbolic_range_eV": 0.0, "absorption_of_a_small_sphere_in_water_um2_per_um3": {"400 to 700 nm": 16, "700 to 1350 nm": 2.7}, "mean_interband_ε2_from_800_to_2500_nm": 69}, "structure": {"cell": {"a": 9.068, "c": 13.182}, "sites": [["Sr", "6c", 0, 0, 0.3419], ["Pt", "6c", 0, 0, 0.1093], ["Zn", "9d", 0.5, 0, 0.5], ["Zn", "18f", 0.2813, 0, 0], ["Zn", "18h", 0.1652, 0.8348, 0.1783]], "relaxed_in": "r²SCAN", "starting_structure": "a calculated one from the Alexandria database"}, "ground_state": {"method": "r²SCAN", "program": "dft", "energy_above_hull_meV_per_atom": 67, "magnetic_order": "none"}, "notes_on_the_results": {"notes": ["The free electrons' plasma energy is 3.99 eV (3.6 across c and 4.7 along c). The plasmon is given for light polarised along c, where the crystal conducts best. With the transitions between bands, the lowest plasmon lies at 12.25 eV, where that polarisation's ε₁ rises through zero and ε₂, with the free electrons' part, is 1.1.", "For light polarised along c, the ε₂ of the transitions between bands is already over 1 at 0.3 eV, the lowest energy that is looked at, so no onset is given. A clear window, in which it stays under 1 just above the plasmon, is looked for only where the plasmon lies under 5 eV.", "At 633 nm, depending on the polarisation, it reflects 68% across c and 74% along c, a contrast of 7 points by the unrounded values.", "The absorption of a small sphere of it in water has no strong, clear peak between 0.5 and 5 eV, but rises to 111 μm² per μm³ by 5 eV. The sphere's plasmon needs ε₁ near −3.5 and a small ε₂."]}, "run_times": {"this_property": ["r²SCAN single point with independent-particle optics (19 atoms, 200 k-points, 234 bands, k·p interpolation between the k-points): 6.1 min on 4 vCPUs (Intel Xeon)."]}}